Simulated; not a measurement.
{"formula": "Na4Ag2SbP", "space_group": "Amm2", "property": "Bader charges", "method": {"name": "r²SCAN, with Bader's analysis of the density", "program": "our DFT code", "known_error": "In our tests on over 100 crystals, our DFT code's and VASP's mean charges of an element differed by 0.01 e in the median, and by about 0.3 e at most, in perchlorates, where our DFT code's match a calculation with all the electrons."}, "notes": ["A Bader charge is not an oxidation state: in a salt it's usually smaller, and in an alloy it also counts how the atoms share the space.", "Our own script averages the atoms' charges, and gives any maximum of the density on a bond between two like atoms of a non-metal or metalloid to those atoms.", "The values leave out spin–orbit coupling."], "caution": "The crystal's structure or ground state is in some doubt; see the notes after the results.", "values": {"mean_charges_e": {"Na": 0.82, "Ag": -0.31, "Sb": -1.3, "P": -1.33}, "mean_basin_volumes_Å3": {"Na": 10.6, "Ag": 29.5, "Sb": 50.0, "P": 39.6}}, "structure": {"cell": {"a": 5.639, "b": 8.956, "c": 7.564}, "sites": [["Na", "4d", 0, 0.1712, 0], ["Na", "4e", 0.5, 0.1816, 0.287], ["Ag", "4c", 0.2517, 0, 0.6717], ["Sb", "2a", 0, 0, 0.3681], ["P", "2b", 0.5, 0, 0.9361]], "relaxed_in": "r²SCAN", "starting_structure": "a calculated one from the Open Quantum Materials Database"}, "ground_state": {"method": "r²SCAN", "program": "our DFT code", "energy_above_hull_meV_per_atom": 11, "magnetic_order": "none"}, "notes_on_the_results": {"notes": ["The remaining notes are on the crystal's structure and ground state.", "Without spin–orbit coupling, a narrow gap in r²SCAN of a compound of Sb, Te, Hg or Tl can be too wide as well as too narrow."]}, "run_times": {"this_property": ["Our DFT code, r²SCAN single point with Bader charges (8 atoms, 200 k-points): 33 s on 4 vCPUs (Intel Xeon)."]}}